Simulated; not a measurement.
{"formula": "CH3NH3C4H5O6", "space_group": "P1", "property": "refractive index and optical absorption", "method": {"name": "r²SCAN+rVV10 by independent particles, moved to HSE06's gap, without excitons, local fields, phonons or spin–orbit coupling", "program": "dft", "known_error": "In our tests on 54 crystals with direct gaps over 1.2 eV, it missed the refractive index measured below the gap by 3% on average, while Abbe numbers were about a quarter too high, and absorption near the edge was often only half the measured."}, "notes": ["Local fields would lower the index and the absorption most for light polarised perpendicular to its chains.", "The onsets share the error of HSE06's gap. In our tests on 19 crystals other than halides to which it gave over 6 eV, HSE06 missed the measured gap, mostly an edge of absorption, by 0.65 eV on average, and was usually too narrow.", "Coordinates of k are in the reciprocal axes of the conventional cell.", "The remaining notes are on the crystal's structure and ground state.", "The gap in r²SCAN+rVV10 is typically 20 to 30% too narrow, by our tests."], "structure": {"cell": {"a": 5.053, "b": 5.236, "c": 7.504, "alpha": 77.91, "beta": 82.51, "gamma": 77.64}, "sites": [["C", "1a", 0, 0, 0], ["C", "1a", 0.0387, 0.2408, 0.2441], ["C", "1a", 0.0949, 0.9665, 0.1882], ["C", "1a", 0.1296, 0.2009, 0.436], ["C", "1a", 0.4743, 0.549, 0.7515], ["H", "1a", 0.0512, 0.1708, 0.7405], ["H", "1a", 0.1684, 0.3622, 0.1509], ["H", "1a", 0.3159, 0.8908, 0.18], ["H", "1a", 0.2869, 0.6543, 0.8129], ["H", "1a", 0.4325, 0.4664, 0.6391], ["H", "1a", 0.5684, 0.3884, 0.8543], ["H", "1a", 0.5597, 0.9082, 0.5982], ["H", "1a", 0.6446, 0.2713, 0.3131], ["H", "1a", 0.7298, 0.7995, 0.7857], ["H", "1a", 0.8211, 0.6564, 0.6002], ["H", "1a", 0.8466, 0.7146, 0.2527], ["O", "1a", 0.1262, 0.1495, 0.8712], ["O", "1a", 0.3808, 0.1458, 0.4502], ["O", "1a", 0.7673, 0.3709, 0.2267], ["O", "1a", 0.8193, 0.8881, 0.9789], ["O", "1a", 0.9576, 0.7914, 0.3171], ["O", "1a", 0.9479, 0.2171, 0.5683], ["N", "1a", 0.6599, 0.7385, 0.6809]], "relaxed_in": "r²SCAN+rVV10", "starting_structure": "a measured one from the Crystallography Open Database"}, "values": {"refractive_index_at_long_wavelengths": 1.56, "electronic_permittivity": 2.43, "refractive_index_at_589_nm": 1.57, "refractive_index_at_589_nm_by_polarisation": {"at 27° from b": 1.51, "at 5° from c": 1.58, "at 18° from a": 1.62}, "birefringence_at_long_wavelengths": 0.106, "birefringence_at_589_nm": 0.111, "abbe_number": 66, "onset_of_direct_absorption_at_1_per_μm_eV": 6.3, "onset_above_band_gap_eV": 0.19, "onset_of_direct_absorption_at_10_per_μm_eV": 6.31, "direct_absorption_at_589_nm_per_μm": 0, "efficiency_of_an_ideal_solar_cell_0.5_μm_thick_by_direct_absorption_percent": 0.0}, "ground_state": {"method": "r²SCAN+rVV10", "program": "dft", "energy_above_hull_meV_per_atom": 142, "magnetic_order": "none"}, "notes_on_the_results": {"notes": ["Every transition is moved up by 1.33 eV, which makes the least direct gap 6.30 eV, as in HSE06. The band gap in HSE06 is 6.10 eV, and without phonons nothing is absorbed between the two.", "The transition across r²SCAN+rVV10's least direct gap, at a point near k = (−0.14, 0.3, 0.04), is weak: its Kane energy 2|p|²/m is 0.16 eV, as a mean over polarisations. The first transition at that point whose mean Kane energy is 1 eV or more lies 2.07 eV higher. But absorption is strong just above that gap, so the transition across the least direct gap doesn't describe the edge.", "The polarisations' onsets lie close together: their spread, from where one reaches 1 per μm to where all do, is 0.01 eV.", "Up to 13 eV, the mean ε₂, smoothed by 0.1 eV, has peaks of 0.65 at 6.4 eV, 0.80 at 7.6 eV, 2.9 at 8.4 eV and 1.8 at 10.9 eV."]}, "run_times": {"this_property": ["HSE06 single point with band energies (23 atoms, 32 k-points, bands at 5 k-points): 17 s on 16 vCPUs (AMD EPYC).", "r²SCAN+rVV10 single point with independent-particle optics (23 atoms, 100 k-points, 50-point k-mesh for the optics, 87 bands, k·p interpolation between the k-points): 18 s on 16 vCPUs (Intel Xeon).", "r²SCAN+rVV10 single point with independent-particle optics (23 atoms, 100 k-points, 1 k-point for the optics, 36 empty bands): 16 s on 16 vCPUs (Intel Xeon).", "Together these used 14 vCPU-minutes."]}}